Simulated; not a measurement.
{"formula": "NbPd2Al3", "space_group": "P4/mmm", "property": "orbital make-up of the electronic states", "method": {"name": "r²SCAN, with Löwdin's projections of the states", "program": "our DFT code", "known_error": "In our tests on 61 crystals, our DFT code and VASP agreed within 0.05 eV on a centre and 1 point on a share nine times in ten, but another choice of orbitals often changes a share by 10 to 60% of itself, and typically moves a centre by 0.1 eV, or by 0.3 for an early metal's d and 0.7 for a metal's p."}, "notes": ["Our DFT code projects the states on free atoms' orbitals, made orthogonal by Löwdin's method, and our own script averages over energy, so counts and shares are approximate.", "A shell's centre is the mean energy of the middle 80% of its filled states, over all its element's atoms, and its marks are the means around their 10% and 90% points. Its count includes its share of the bonds, so a formally empty shell has one too.", "Energies are from the Fermi level, and states are counted down to −12 eV, or −17 for Nb 4d and Al 3p. A shell may have gaps between its marks, so its centre is a mean and needn't be a level. Weight in a distant band can pull a mark far out, and the centre too.", "Densities of states are of both spins, and are converged to about 5%, except beside narrow peaks and in dips. Those at the Fermi level are averaged over about 0.1 eV, so beside a steep edge they take in its tail.", "The rest of the states lies in shells that aren't named, such as most elements' outer s, or in no orbital, as between the atoms. Most metals' empty p shells aren't projected on, so their neighbours' counts and shares take in part of that weight."], "values": {"filled_shells": {"Nb 4d": {"electrons_per_atom": 4.4, "centre_eV": -2.19, "lower_mark_eV": -4.9, "upper_mark_eV": -0.5}, "Pd 4d": {"electrons_per_atom": 9.4, "centre_eV": -4.12, "lower_mark_eV": -6.1, "upper_mark_eV": -2.3}, "Al 3p": {"electrons_per_atom": 2.2, "centre_eV": -3.94, "lower_mark_eV": -7.7, "upper_mark_eV": -0.7}}, "states_at_the_fermi_level_per_eV_per_atom": 0.28, "mean_states_per_eV_per_atom_in_ranges_from_the_fermi_level": {"−1.5 to 0 eV": 0.42, "−0.3 to 0 eV": 0.4, "0 to 0.3 eV": 0.25, "0 to 1.5 eV": 0.39}, "shares_at_the_fermi_level_percent": {"Nb 4d": 35, "Al 3p": 35, "Pd 4d": 18, "the rest": 11}, "states_at_the_fermi_level_per_eV_per_atom_of_its_element": {"Nb 4d": 0.6, "Pd 4d": 0.16, "Al 3p": 0.2}}, "structure": {"cell": {"a": 2.955, "c": 10.311}, "sites": [["Nb", "1a", 0, 0, 0], ["Pd", "2g", 0, 0, 0.343], ["Al", "1d", 0.5, 0.5, 0.5], ["Al", "2h", 0.5, 0.5, 0.1904]], "relaxed_in": "r²SCAN", "starting_structure": "a calculated one from the Alexandria database"}, "ground_state": {"method": "r²SCAN", "program": "our DFT code", "energy_above_hull_meV_per_atom": 62, "magnetic_order": "none"}, "notes_on_the_results": {"notes": ["Within 1.5 eV of the Fermi level the density of states, per eV and atom and averaged over about 0.1 eV, is highest (0.67) at +1.15 eV. Within 1.5 eV of the Fermi level it is lowest (0.21) at +0.70 eV."]}, "run_times": {"this_property": ["Our DFT code, r²SCAN single point with density of states (6 atoms, 576 k-points, 3,388-point k-mesh for the density of states): 26 s on 4 vCPUs (AMD EPYC)."]}}